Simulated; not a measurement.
{"material": "amorphous La₅₀Hf₂₈Nb₂₂ oxide", "nominal_atomic_percent": {"Hf": 9.79, "La": 17.48, "Nb": 7.69, "O": 65.03}, "how_its_cells_were_made": "The learned potential PET-MAD-S 1.6 cooled 6 melts of about 102 atoms (starting temperature 4000 to 4500 K) at 88 to 300 K/ps, with its pressure corrected to DFT's, to 45% of their starting temperature, and then to 300 K in a few ps. VASP, in r²SCAN+rVV10 without spin, then relaxed each glass's atoms and volume at 0 K. Springs kept the hot anions from pairing. So fast a quench leaves more disorder than a real glass has, and the composition may really crystallise or unmix.", "cell": "Number 4 of 6. One cell's values scatter about the glass's.", "atoms_in_the_cell": {"Hf": 10, "La": 18, "Nb": 8, "O": 67}, "structure": {"method": "A learned potential's quench, last relaxed in r²SCAN+rVV10 by our DFT code.", "cubic_cell_side_angstrom": 11.408, "positions_angstrom": {"Hf": [[4.04, 9.98, 8.5], [8.33, 2.96, 0.3], [4.33, 0.93, 3.18], [7.49, 6.21, 6.84], [1.06, 7.95, 5.74], [1.48, 6.13, 0.56], [7.23, 2.89, 8.42], [0.95, 7.33, 8.93], [2.98, 11.14, 5.61], [3.48, 2.29, 8.38]], "La": [[5.66, 0.59, 10.99], [10.73, 0.42, 4.17], [1.37, 4.54, 6.74], [6.25, 0.27, 6.31], [4.32, 6.22, 8.61], [5.01, 8.04, 4.82], [10.64, 10.64, 7.92], [4.26, 4.12, 0.36], [10.66, 4.63, 3.54], [2.15, 9.72, 2.7], [10.1, 11.15, 0.27], [7.19, 5.97, 2.63], [11.31, 3.65, 9.93], [1.51, 2.32, 1.76], [7.46, 9.0, 9.43], [6.98, 10.26, 2.48], [4.79, 8.21, 0.47], [4.94, 3.93, 5.44]], "Nb": [[8.61, 8.79, 5.31], [9.87, 7.06, 11.3], [9.63, 2.59, 6.58], [1.94, 10.31, 10.76], [7.75, 2.18, 3.2], [7.05, 5.54, 10.44], [2.62, 5.82, 3.59], [10.45, 8.22, 2.74]], "O": [[1.86, 4.1, 0.06], [9.57, 2.91, 8.41], [2.2, 6.92, 7.21], [5.9, 8.02, 2.54], [0.06, 8.45, 7.44], [11.2, 10.01, 2.7], [9.8, 8.74, 0.86], [2.74, 4.25, 4.7], [1.33, 11.38, 0.86], [2.7, 7.75, 4.26], [6.74, 4.41, 0.69], [4.22, 1.41, 5.25], [2.18, 9.16, 9.12], [5.99, 4.3, 9.32], [3.53, 11.1, 10.24], [4.08, 2.36, 10.24], [5.52, 2.22, 7.59], [4.93, 8.43, 9.39], [2.48, 6.4, 10.14], [0.32, 10.93, 9.95], [10.16, 2.12, 0.11], [9.12, 10.57, 9.6], [4.58, 5.81, 3.88], [0.71, 7.47, 2.24], [0.23, 5.52, 8.57], [10.51, 4.11, 5.88], [6.35, 0.86, 3.8], [2.55, 8.95, 0.53], [8.01, 1.46, 7.09], [5.56, 6.24, 6.51], [8.64, 8.88, 3.33], [7.01, 6.63, 8.82], [0.94, 6.07, 4.85], [3.15, 0.4, 7.57], [5.23, 6.17, 10.96], [2.27, 0.59, 3.61], [6.65, 3.64, 3.78], [8.91, 0.46, 2.62], [10.89, 5.45, 0.25], [4.66, 11.09, 1.66], [7.76, 6.79, 4.91], [0.39, 7.67, 10.9], [4.15, 10.33, 4.14], [9.44, 10.38, 5.79], [8.9, 2.12, 4.73], [1.54, 2.77, 8.44], [3.24, 6.26, 1.64], [9.58, 7.44, 9.58], [1.33, 4.84, 2.47], [10.57, 8.04, 4.73], [9.52, 6.51, 2.34], [6.89, 9.6, 5.11], [8.66, 4.49, 10.33], [3.87, 2.55, 2.11], [11.36, 2.46, 3.28], [8.33, 8.12, 7.08], [7.75, 4.24, 6.9], [5.89, 10.82, 8.59], [7.04, 1.71, 1.35], [4.05, 9.59, 6.55], [6.67, 9.88, 0.11], [7.43, 1.95, 10.17], [10.96, 1.29, 6.49], [1.33, 9.98, 5.34], [8.8, 3.56, 2.24], [3.63, 4.13, 7.47], [7.81, 6.98, 0.14]]}}, "density": {"method": "The volume that VASP's r²SCAN+rVV10 gave after the learned potential's quench.", "known_error": "It was 4% from the measured density (root mean square) in 45 oxide glasses and dense films.", "g_per_cm3": 6.82}, "thermal_conductivity": {"method": "Calculated by the harmonic theory of Allen and Feldman, in r²SCAN+rVV10 without spin, by our plane-wave PAW DFT code. That relaxed the cell's atoms again at its volume, to 0.003 eV/Å, and found its force constants by perturbation theory, at 500 eV and Γ. They were interpolated to 4×4×4 wavevectors, with the long-ranged forces of the Born charges. A mode's diffusivity sums its couplings to the others by the heat flux, and we gave that sum's delta function a Gaussian's standard deviation of 0.94 meV, which is four spacings of the lower half of the modes. The modes have Bose–Einstein statistics, and the structure is frozen at every temperature. Anharmonicity, the long free paths of sound waves, any electrons' heat and a film's interfaces are left out.", "known_error": "It usually reads low, and it failed its check on films. For about 55 bulk oxide glasses at room temperature, it gave a median 0.8 of the measured value, and 0.65 to 1.1 for eight in ten. About a quarter of those were measured as diffusivities, which we multiplied by our own heat capacities. For 19 oxide and nitride films the median was 0.8 too, but that range was 0.5 to 1.6, and it predicted the changes between one laboratory's films no better than assuming none. In–Zn and In–Ga–Zn oxides read 0.45 to 0.75, and no oxide of Hf or Zr could be checked. Other temperatures are nearly unchecked, and the cold values can be much lower still, as Si₃N₄'s was at 100 K.", "cautions": ["Some of these results are doubtful; see the notes after them."], "at_300_k_w_per_m_k": 0.772, "along_x_y_and_z_at_300_k_w_per_m_k": [0.747, 0.728, 0.841], "by_temperature_w_per_m_k": {"100 K": 0.419, "150 K": 0.555, "200 K": 0.654, "250 K": 0.723, "300 K": 0.772, "400 K": 0.831, "500 K": 0.863, "600 K": 0.883}, "notes_on_the_results": {"cautions": ["In this cell, some interpolated modes away from Γ are imaginary, and are left out."]}}, "dielectric_response": {"method": "Perturbation theory in r²SCAN+rVV10 by our DFT code, on a shifted 2×2×2 mesh, with the ions' part from the harmonic modes at Γ. One soft mode can dominate that part in a cell.", "known_error": "These weren't themselves checked against measurements. In 356 oxide cells both constants were a median 2% above those of a method in VASP, whose static constant erred by about 25% against measured oxides. That one was 1.6 to 1.8 times too high for five of nine films with much La or Zr, and only 0.4 to 0.6 of the four highest measured constants, those of Nb₂O₅, SrTa₂O₆, LaLuO₃ and a bismuth borate.", "electronic_dielectric_constant": 4.41, "static_dielectric_constant": 26.2, "mean_born_charges_e": {"Hf": 4.79, "La": 4.3, "Nb": 5.86, "O": -2.57}}, "notes_on_the_results": {"remarks": ["1 of the 6 melts showed Bragg peaks at first, and ended amorphous only when cooled again, faster."]}, "run_times": ["r²SCAN+rVV10 relaxation, perturbation theory with a field and Allen–Feldman sums in our DFT code (103 atoms): 802 s on 16 vCPUs (AMD EPYC)."]}